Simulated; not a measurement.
{"material": "amorphous SiO₂/largely crystalline HfO₂ with an oxide layer of 75% Ba and 25% Ag", "family": "dipole layers between amorphous silica and largely crystalline hafnia", "design": {"dopant": "Ba", "codopant": "Ag", "share": 25}, "added_cations_1e14_per_cm2": {"Ag": 1.81, "Ba": 5.44}, "method": "Learned potentials made this structure. NEP89 quenched the two films, and PET-MAD relaxed them, and then, with every mass set to 25 u, melted the middle of the stack at 5000 K, held it at 3200 K for 4.5 ps, cooled it to 1400 K in 9 ps and then to 100 K, and relaxed it. r²SCAN at 500 eV (PAW, Γ point, dipole correction) then relaxed it for up to 12 steps, towards 0.12 eV/Å. Atoms tagged 0 stayed where the potentials put them, and those tagged 2 moved as one body. The undoped stacks' and crystalline oxides' values were calculated beforehand in the DFT code, with the same PAW files. A threshold shift is the vacuum step of a blank, which is the same stack with a layer of HfO₂, less this stack's.", "check_against_measurements": "This method missed its check: for six elements, differences between mean shifts were 0.32 V off, where 0.25 was allowed and predicting no change gives 0.44. That supports a large change's direction, and not its size. The other quantities are unchecked. No measured shift was compared for Ag. No measured shift was compared for Ba.", "limits": "There is no silicon channel, gate metal or fixed charge, and the layer was put at the interface by hand. The potentials have no explicit long-range electrostatics. PET-MAD's energies favour large dipoles more than r²SCAN's do, so it probably exaggerates differences between layers. The slab's free faces can set its gap. The melt's height is fixed by an assumed volume for each oxide, which the added thickness mostly repeats.", "note": "This is one small glass. Its step scatters from glass to glass by 0.6 to 1.2 V, depending on the layer, so only the mean of many is a prediction. A state's shares are as the DFT code divides it among the atoms, and another division would give other shares.", "zero_of_the_shifts": "The blank only adds HfO₂ to HfO₂, which should shift nothing, yet its vacuum step lies 0.26 ± 0.05 V from that of the stack with no layer, for an unknown cause. So the zero of these shifts is unsure by about that much, and those from the blank were mostly more negative than the measured ones.", "threshold_shift_of_all_cells_V": {"mean": -1.365, "standard_error": 0.095, "cells": 126, "mean_from_the_stack_with_no_layer": -1.102}, "r2SCAN": {"vacuum_step_hafnia_less_silica_eV": 0.403, "slab_gap_eV": 2.993, "highest_filled_state_shares": {"O": 0.94, "Si": 0.0, "Hf": 0.04, "Ba": 0.0, "Ag": 0.02}, "lowest_empty_state_shares": {"O": 0.54, "Si": 0.2, "Hf": 0.01, "Ba": 0.06, "Ag": 0.2}, "threshold_shift_V": -2.258, "largest_force_left_eV_per_angstrom": 0.059, "dopants": {"Ag": {"effective_coordination_number": 2.58, "oxygen_bond_angstrom": 2.228, "share_of_its_oxygens_on_Si": 0.8, "share_of_its_oxygens_on_Hf": 0.2}, "Ba": {"effective_coordination_number": 6.05, "oxygen_bond_angstrom": 2.727, "share_of_its_oxygens_on_Si": 0.3, "share_of_its_oxygens_on_Hf": 0.73}}, "Si_O_Si_bridges": 44, "oxygens_on_one_Si": 8, "O_O_bonds": 0}, "structure_from_the_learned_potentials": {"cell_angstrom": [10.5, 10.5, 29.0], "elements": "O O O O O O O O O O Si O O Si O Si O Si Si Si O O Si O Si Si O O O O O O O O O Si Si Si Si O O O O Si Si Si Si O O O O O O Si O Si Si Si O Si Si O O O Si O O O O O O O Hf O O Hf O O O Hf Hf O Hf O Hf Hf Hf Hf O Hf O O Hf O O O Hf Hf Hf O O O O O O O O O O O O Hf Hf O Hf Hf O O O Hf O O Hf O O O O O Hf O O O O O O Hf O O Hf O O O O Hf O Ba O O Ag O O Ba Ag Ba Ba O Ba O Ba", "tags": "000000101001100110010111001110000001011111110011010100101011101010111111111211222211112211212122112222211112221211221211111121212122122122112222111111111111111", "positions_angstrom": [[5.554, 1.892, 6.038], [6.562, 4.452, 5.53], [10.26, 9.547, 7.476], [0.335, 1.472, 8.595], [4.855, 10.169, 7.403], [3.696, 0.195, 5.062], [9.231, 4.952, 11.552], [0.95, 10.071, 5.149], [1.165, 9.353, 12.636], [6.982, 8.707, 7.504], [5.445, 3.518, 6.333], [3.081, 7.658, 13.254], [4.243, 0.598, 11.372], [2.313, 3.588, 5.966], [0.058, 5.784, 7.741], [3.533, 7.29, 9.506], [0.557, 6.808, 12.564], [0.138, 5.9, 6.127], [1.889, 1.726, 8.198], [4.517, 8.238, 13.789], [4.656, 7.613, 8.308], [2.075, 7.098, 8.831], [1.48, 7.906, 13.341], [8.333, 3.833, 9.017], [2.177, 0.62, 5.522], [10.296, 10.442, 8.804], [3.448, 3.342, 14.32], [1.709, 1.215, 11.606], [8.269, 2.548, 11.244], [8.821, 9.131, 5.445], [3.919, 3.954, 5.875], [5.776, 3.847, 7.923], [0.394, 7.495, 5.777], [2.238, 0.575, 7.131], [6.264, 9.827, 5.262], [4.771, 9.556, 11.038], [7.304, 8.705, 5.89], [3.075, 1.638, 10.877], [0.81, 6.106, 9.144], [2.935, 9.324, 17.058], [8.82, 0.305, 9.524], [6.778, 4.919, 10.387], [3.542, 8.604, 10.482], [2.758, 4.743, 11.012], [7.601, 5.665, 5.973], [6.919, 4.729, 8.727], [8.409, 0.887, 11.019], [5.278, 8.866, 12.414], [7.612, 5.646, 7.595], [3.788, 5.905, 10.402], [9.173, 5.46, 5.526], [9.716, 0.444, 11.956], [2.057, 3.175, 7.514], [10.387, 9.056, 5.933], [0.68, 9.812, 10.03], [5.102, 0.3, 5.919], [2.073, 4.1, 13.961], [5.566, 8.991, 8.269], [1.471, 4.831, 9.987], [0.706, 10.428, 11.55], [8.292, 4.026, 10.614], [7.103, 7.134, 5.436], [2.38, 4.95, 12.55], [1.957, 2.213, 5.1], [9.724, 6.567, 11.645], [1.336, 4.87, 5.616], [5.808, 9.499, 9.789], [8.524, 7.418, 12.237], [0.776, 3.159, 13.83], [10.209, 6.822, 10.095], [2.989, 1.458, 9.307], [7.118, 0.372, 11.776], [8.358, 10.055, 17.291], [5.466, 7.027, 14.29], [8.261, 7.134, 20.287], [1.338, 7.211, 22.405], [6.754, 9.425, 16.287], [0.106, 6.867, 17.343], [8.338, 5.846, 23.881], [10.088, 4.546, 23.51], [4.84, 1.962, 22.408], [4.84, 5.843, 23.877], [1.033, 4.987, 17.128], [8.35, 2.077, 20.218], [1.152, 8.52, 16.78], [6.634, 7.748, 19.131], [6.586, 9.795, 23.507], [6.591, 4.55, 23.508], [9.841, 1.46, 18.146], [6.603, 0.802, 19.744], [6.586, 8.322, 22.115], [3.882, 4.215, 19.508], [1.337, 1.96, 22.41], [8.385, 8.034, 17.952], [1.337, 8.651, 23.93], [8.336, 0.593, 23.885], [4.905, 10.333, 16.59], [10.14, 0.403, 19.801], [10.086, 9.797, 23.508], [3.089, 3.072, 22.124], [10.088, 3.072, 22.122], [8.335, 8.652, 23.927], [4.841, 3.402, 23.935], [1.097, 7.996, 14.884], [8.305, 10.062, 19.502], [4.845, 1.681, 20.258], [2.633, 6.189, 17.871], [4.834, 0.593, 23.88], [10.088, 8.322, 22.118], [3.088, 8.324, 22.118], [1.81, 5.116, 15.263], [8.337, 7.21, 22.403], [3.234, 6.007, 19.767], [9.929, 3.824, 16.711], [4.837, 7.211, 22.404], [3.089, 4.546, 23.51], [1.429, 1.594, 20.139], [1.339, 5.842, 23.878], [4.742, 7.247, 20.203], [9.102, 3.356, 18.6], [1.433, 7.022, 20.251], [1.983, 3.351, 17.746], [10.033, 7.115, 19.348], [10.168, 9.728, 16.397], [8.339, 3.403, 23.935], [7.455, 3.774, 17.664], [10.085, 5.794, 21.923], [5.529, 1.468, 15.533], [8.338, 1.96, 22.41], [3.826, 1.174, 17.82], [1.337, 3.4, 23.938], [3.08, 0.544, 21.924], [6.054, 6.554, 17.77], [3.088, 5.795, 21.924], [10.084, 0.544, 21.925], [3.111, 2.43, 19.16], [4.838, 8.651, 23.931], [6.585, 0.545, 21.924], [7.204, 2.377, 16.13], [5.693, 9.585, 18.928], [1.335, 0.592, 23.882], [6.59, 5.795, 21.92], [6.591, 3.073, 22.121], [3.086, 9.798, 23.508], [7.128, 3.808, 14.699], [3.151, 9.565, 19.717], [0.418, 9.193, 19.032], [8.501, 1.034, 15.602], [9.194, 3.656, 13.97], [3.476, 3.219, 11.067], [6.947, 1.14, 17.819], [7.889, 9.484, 13.736], [6.459, 6.335, 12.356], [8.007, 6.095, 16.214], [0.853, 1.603, 15.906], [10.101, 5.052, 19.037], [5.504, 2.459, 13.11], [4.394, 9.478, 14.802], [4.428, 5.232, 16.159]]}, "structure_after_r2SCAN": {"cell_angstrom": [10.5, 10.5, 29.0], "elements": "O O O O O O O O O O Si O O Si O Si O Si Si Si O O Si O Si Si O O O O O O O O O Si Si Si Si O O O O Si Si Si Si O O O O O O Si O Si Si Si O Si Si O O O Si O O O O O O O Hf O O Hf O O O Hf Hf O Hf O Hf Hf Hf Hf O Hf O O Hf O O O Hf Hf Hf O O O O O O O O O O O O Hf Hf O Hf Hf O O O Hf O O Hf O O O O O Hf O O O O O O Hf O O Hf O O O O Hf O Ba O O Ag O O Ba Ag Ba Ba O Ba O Ba", "tags": "000000101001100110010111001110000001011111110011010100101011101010111111111211222211112211212122112222211112221211221211111121212122122122112222111111111111111", "positions_angstrom": [[5.554, 1.892, 6.038], [6.562, 4.452, 5.53], [10.26, 9.547, 7.476], [0.335, 1.472, 8.595], [4.855, 10.169, 7.403], [3.696, 0.195, 5.062], [9.308, 4.929, 11.445], [0.95, 10.071, 5.149], [1.122, 9.333, 12.65], [6.982, 8.707, 7.504], [5.445, 3.518, 6.333], [3.116, 7.678, 13.02], [4.258, 0.595, 11.351], [2.313, 3.588, 5.966], [0.058, 5.784, 7.741], [3.524, 7.311, 9.486], [0.565, 6.787, 12.498], [0.138, 5.9, 6.127], [1.889, 1.726, 8.198], [4.553, 8.133, 13.646], [4.656, 7.613, 8.308], [2.073, 7.126, 8.795], [1.528, 7.858, 13.265], [8.321, 3.804, 8.962], [2.177, 0.62, 5.522], [10.296, 10.442, 8.804], [3.56, 3.222, 14.131], [1.721, 1.178, 11.586], [8.321, 2.535, 11.193], [8.821, 9.131, 5.445], [3.919, 3.954, 5.875], [5.776, 3.847, 7.923], [0.394, 7.495, 5.777], [2.238, 0.575, 7.131], [6.264, 9.827, 5.262], [4.782, 9.562, 10.999], [7.304, 8.705, 5.89], [3.082, 1.63, 10.868], [0.819, 6.134, 9.129], [3.18, 9.11, 16.967], [8.815, 0.295, 9.49], [6.815, 4.897, 10.378], [3.534, 8.649, 10.419], [2.781, 4.753, 10.964], [7.601, 5.665, 5.973], [6.919, 4.729, 8.727], [8.42, 0.877, 10.985], [5.34, 8.811, 12.309], [7.612, 5.646, 7.595], [3.803, 5.916, 10.343], [9.173, 5.46, 5.526], [9.718, 0.43, 11.918], [2.057, 3.175, 7.514], [10.387, 9.056, 5.933], [0.681, 9.796, 10.015], [5.102, 0.3, 5.919], [2.19, 4.018, 13.851], [5.566, 8.991, 8.269], [1.478, 4.86, 9.96], [0.707, 10.402, 11.539], [8.344, 4.002, 10.559], [7.103, 7.134, 5.436], [2.452, 4.976, 12.504], [1.957, 2.213, 5.1], [9.734, 6.554, 11.588], [1.336, 4.87, 5.616], [5.831, 9.522, 9.763], [8.501, 7.344, 12.18], [0.902, 3.08, 13.655], [10.209, 6.866, 10.048], [2.986, 1.433, 9.296], [7.106, 0.4, 11.713], [8.592, 9.853, 17.139], [5.435, 6.866, 14.115], [8.499, 6.899, 20.109], [1.595, 6.952, 22.231], [6.966, 9.231, 16.12], [0.348, 6.67, 17.24], [8.594, 5.587, 23.707], [10.345, 4.287, 23.336], [5.097, 1.703, 22.234], [5.097, 5.584, 23.703], [1.256, 4.783, 17.049], [8.604, 1.838, 20.048], [1.371, 8.351, 16.73], [6.878, 7.516, 18.956], [6.843, 9.536, 23.333], [6.847, 4.291, 23.334], [10.075, 1.252, 17.976], [6.855, 0.578, 19.587], [6.843, 8.063, 21.941], [4.148, 3.994, 19.304], [1.594, 1.701, 22.235], [8.614, 7.847, 17.777], [1.593, 8.392, 23.756], [8.592, 0.334, 23.71], [5.119, 10.138, 16.47], [10.392, 0.201, 19.633], [10.342, 9.538, 23.334], [3.346, 2.813, 21.95], [10.345, 2.813, 21.948], [8.592, 8.393, 23.753], [5.098, 3.144, 23.76], [1.289, 7.828, 14.826], [8.555, 9.852, 19.324], [5.089, 1.443, 20.087], [2.885, 5.978, 17.724], [5.091, 0.334, 23.706], [10.345, 8.063, 21.944], [3.344, 8.065, 21.944], [1.968, 4.976, 15.176], [8.594, 6.951, 22.229], [3.497, 5.776, 19.613], [10.16, 3.625, 16.565], [5.094, 6.952, 22.229], [3.346, 4.287, 23.336], [1.676, 1.355, 19.966], [1.595, 5.583, 23.704], [5.001, 7.016, 20.022], [9.325, 3.142, 18.44], [1.689, 6.778, 20.085], [2.219, 3.132, 17.603], [10.287, 6.894, 19.228], [10.414, 9.571, 16.285], [8.595, 3.144, 23.76], [7.686, 3.565, 17.515], [10.342, 5.535, 21.748], [5.751, 1.264, 15.34], [8.595, 1.701, 22.236], [4.073, 0.994, 17.644], [1.594, 3.141, 23.763], [3.337, 0.286, 21.749], [6.326, 6.326, 17.589], [3.345, 5.536, 21.75], [10.34, 0.285, 21.75], [3.363, 2.211, 19.006], [5.094, 8.392, 23.757], [6.842, 0.286, 21.75], [7.402, 2.175, 15.977], [5.944, 9.365, 18.747], [1.592, 0.333, 23.708], [6.846, 5.536, 21.746], [6.847, 2.814, 21.946], [3.343, 9.539, 23.334], [7.28, 3.668, 14.597], [3.422, 9.336, 19.588], [0.675, 8.976, 18.879], [8.711, 0.857, 15.424], [9.337, 3.476, 13.887], [3.463, 3.22, 10.997], [7.155, 0.934, 17.648], [7.832, 9.414, 13.649], [6.442, 6.176, 12.293], [8.296, 5.906, 16.059], [1.041, 1.43, 15.72], [10.344, 4.824, 18.892], [5.645, 2.429, 12.987], [4.515, 9.344, 14.688], [4.644, 4.993, 16.061]]}, "run_times": ["melt and quench of 2 cells with the learned potential PET-MAD, 64 runs (159 atoms): 2,078 to 5,082 s each on 4 vCPUs (AMD EPYC, Intel Xeon).", "r²SCAN relaxation, 126 runs (159 atoms): 127 to 819 s each on 16 vCPUs (AMD EPYC, Intel Xeon).", "HSE06 single point, 4 runs (159 atoms): 568 to 1,014 s each on 16 vCPUs (AMD EPYC, Intel Xeon)."]}